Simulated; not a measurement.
{"formula": "H5As3O10", "space_group": "P-1", "property": "refractive index and optical absorption", "method": {"name": "r²SCAN+rVV10 by independent particles, moved to HSE06's gap, without excitons, local fields, phonons or spin–orbit coupling", "program": "dft", "known_error": "In our tests on 54 crystals with direct gaps over 1.2 eV, it missed the refractive index measured below the gap by 3% on average, while Abbe numbers were about a quarter too high, and absorption near the edge was often only half the measured."}, "notes": ["Local fields would lower the index and the absorption most for light polarised perpendicular to its layers. In our tests on four layered semiconductors, that index less the one within the layers was 0.2 to 0.6 too high, so a large birefringence may be half the real one, and a small one many times too small or of the wrong sign.", "The remaining notes are on the crystal's structure and ground state.", "The gap in r²SCAN+rVV10 is typically 20 to 30% too narrow, by our tests."], "structure": {"cell": {"a": 4.666, "b": 5.645, "c": 7.128, "alpha": 100.49, "beta": 98.03, "gamma": 100.67}, "sites": [["H", "1a", 0, 0, 0], ["H", "2i", 0.2205, 0.6654, 0.8937], ["H", "2i", 0.439, 0.3009, 0.3293], ["As", "1f", 0.5, 0, 0.5], ["As", "2i", 0.1079, 0.2591, 0.7727], ["O", "2i", 0.0004, 0.794, 0.021], ["O", "2i", 0.1817, 0.735, 0.3979], ["O", "2i", 0.3228, 0.5515, 0.8169], ["O", "2i", 0.3341, 0.0633, 0.7229], ["O", "2i", 0.3096, 0.1986, 0.3945]], "relaxed_in": "r²SCAN+rVV10", "starting_structure": "a calculated one from the Materials Project"}, "values": {"refractive_index_at_long_wavelengths": 1.7, "electronic_permittivity": 2.9, "refractive_index_at_589_nm": 1.72, "refractive_index_at_589_nm_by_polarisation": {"at 57° from b": 1.69, "at 30° from c": 1.72, "at 29° from a": 1.76}, "birefringence_at_long_wavelengths": 0.072, "birefringence_at_589_nm": 0.075, "abbe_number": 55, "onset_of_direct_absorption_at_1_per_μm_eV": 5.79, "onset_above_band_gap_eV": 0.25, "onset_of_direct_absorption_at_10_per_μm_eV": 6.6, "direct_absorption_at_589_nm_per_μm": 0, "efficiency_of_an_ideal_solar_cell_0.5_μm_thick_by_direct_absorption_percent": 0.0}, "ground_state": {"method": "r²SCAN+rVV10", "program": "dft", "energy_above_hull_meV_per_atom": 0, "magnetic_order": "none"}, "notes_on_the_results": {"notes": ["Every transition is moved up by 1.35 eV, which makes the least direct gap 5.57 eV, as in HSE06. The band gap in HSE06 is 5.54 eV, and without phonons nothing is absorbed between the two.", "The transition across r²SCAN+rVV10's least direct gap, at Γ, is forbidden or nearly so: its Kane energy 2|p|²/m is under 0.01 eV. The first transition at that point whose mean Kane energy is 1 eV or more lies 0.19 eV higher.", "Some polarisation reaches 1 per μm at 5.75 eV, and at 6.21 eV all of them do, a spread of 0.46 eV. The first polarisation lies at 44° from c and the last at 39° from b, 89° apart.", "Up to 13 eV, the mean ε₂, smoothed, has peaks of 2.2 at 8.0 eV, 2.0 at 9.2 eV and 3.3 at 11.7 eV.", "The onsets share the error of HSE06's gap. In our tests on crystals other than halides to which it gave 4 to 6 eV, HSE06 missed 14 measured band gaps by 0.4 eV on average, nearly always too narrow, and 28 edges of absorption by as much, either way."]}, "run_times": {"this_property": ["HSE06 single point with band energies (18 atoms, 30 k-points, bands at 7 k-points): 15 s on 16 vCPUs (AMD EPYC).", "r²SCAN+rVV10 single point with independent-particle optics, 2 runs (18 atoms, 112 k-points): 12 s (1 k-point for the optics, 28 empty bands) and 77 s (44 empty bands) on 16 vCPUs (AMD EPYC).", "Together these used 28 vCPU-minutes."]}}